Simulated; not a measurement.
{"series": "dissociative adsorption, as the reaction changes (crystal: Si₀.₇₅Ge₀.₂₅; face: (001)-2×1; cover of the other sites: H; strain: that of growth on Si; at the two atoms of one dimer (bare Si and bare Si))", "what_changes": "the reaction", "about": "These values are gathered from the members' own records, and the series may have further members that aren't given here. A pair of members is compared in the methods that have both. The methods disagree on it if two put it in opposite orders, each by more than any stated margin, and it's otherwise too close to tell if one is within that margin. Signs are counted likewise. A percentage is null where the mean size is within the margin. Agreement between methods doesn't show that they're right.", "quantities": [{"quantity": "the barrier from the lowest earlier minimum on the surface to the saddle, in eV", "methods_and_checks": [{"for": ["B₂H₆(g) → BH₃* + BH₃(g)", "Ge₂H₆(g) → GeH₃* + GeH₃*", "SiHCl₃(g) → SiHCl₂* + Cl*", "SiH₂Cl₂(g) → SiH₂Cl* + Cl*"], "about": "Plane-wave PAW DFT on slabs in the DFT code, with no zero-point terms. A learned potential proposed the structures, r²SCAN+rVV10 converged them, and any other method is a single point on those. This sort of step missed our check against measurements. Against 3 measured activation energies of hydrides' and HCl's sticking on Si(001) and Ge(001), with zero-point terms added and the lowest of our mechanisms for each, r²SCAN+rVV10 was off by 0.33 eV on average (98% of their mean size), and too low in each. On the same structures the error was 0.26 eV (77%) in HSE06-D3(BJ), 0.21 eV (62%) in rev-vdW-DF2, 0.19 eV (57%) in RPBE. An apparent activation energy of sticking is only a rough measure of the saddle's energy from the gas. RPBE has no dispersion term, so can put a state that dispersion binds, as it does a large adsorbed molecule, far too high. The methods' agreement is therefore also counted without it."}, {"for": ["Si₂H₆(g) → SiH₃* + SiH₃*"], "about": "Plane-wave PAW DFT on slabs in the DFT code, with no zero-point terms. A learned potential proposed the structures, r²SCAN+rVV10 converged them, and any other method is a single point on those. This sort of step missed our check against measurements. Against 3 measured activation energies of hydrides' and HCl's sticking on Si(001) and Ge(001), with zero-point terms added and the lowest of our mechanisms for each, r²SCAN+rVV10 was off by 0.33 eV on average (98% of their mean size), and too low in each. On the same structures the error was 0.26 eV (77%) in HSE06-D3(BJ), 0.21 eV (62%) in rev-vdW-DF2, 0.19 eV (57%) in RPBE. An apparent activation energy of sticking is only a rough measure of the saddle's energy from the gas. RPBE has no dispersion term, so can put a state that dispersion binds, as it does a large adsorbed molecule, far too high. The methods' agreement is therefore also counted without it. A value “on a cluster” is a hybrid's on the slab, corrected to the named method on a cluster that is cut from it, and so isn't independent of that hybrid's."}], "members": [{"member": "B₂H₆(g) → BH₃* + BH₃(g)", "note": "No path was found."}, {"member": "Ge₂H₆(g) → GeH₃* + GeH₃*", "note": "No path was found."}, {"member": "SiHCl₃(g) → SiHCl₂* + Cl*", "r²SCAN+rVV10": 0.23, "HSE06-D3(BJ)": 0.21, "rev-vdW-DF2": 0.24, "RPBE": 0.3, "ωB97M-V": 0.24}, {"member": "SiH₂Cl₂(g) → SiH₂Cl* + Cl*", "r²SCAN+rVV10": 0.06, "HSE06-D3(BJ)": 0.02, "rev-vdW-DF2": 0.09, "RPBE": 0.1, "ωB97M-V": 0.12}, {"member": "Si₂H₆(g) → SiH₃* + SiH₃*", "r²SCAN+rVV10": 0.55, "CCSD(T) on a cluster": 0.74, "HSE06-D3(BJ)": 0.61, "rev-vdW-DF2": 0.55, "RPBE": 0.55, "ωB97M-V": 0.77}], "agreement": {"margin": 0.03, "all methods but RPBE and CCSD(T) on a cluster": {"on_each_member's_sign": {"agree": 2, "disagree": 0, "too_close_to_tell": 1}, "on_each_pair's_order": {"agree": 3, "disagree": 0}}, "all methods": {"on_each_member's_sign": {"agree": 2, "disagree": 0, "too_close_to_tell": 1}, "on_each_pair's_order": {"agree": 3, "disagree": 0}}, "HSE06-D3(BJ) against r²SCAN+rVV10": {"on_each_member's_sign": {"agree": 2, "disagree": 0, "too_close_to_tell": 1}, "on_each_pair's_order": {"agree": 3, "disagree": 0}, "mean_difference": 0.0, "mean_absolute_difference_as_percent_of_the_mean_size": 14.3, "mean_absolute_difference_in_changes_between_members_as_percent_of_their_mean_size": 20.4}, "rev-vdW-DF2 against r²SCAN+rVV10": {"on_each_member's_sign": {"agree": 3, "disagree": 0}, "on_each_pair's_order": {"agree": 3, "disagree": 0}, "mean_difference": 0.0133, "mean_absolute_difference_as_percent_of_the_mean_size": 4.8, "mean_absolute_difference_in_changes_between_members_as_percent_of_their_mean_size": 6.1}, "ωB97M-V against r²SCAN+rVV10": {"on_each_member's_sign": {"agree": 3, "disagree": 0}, "on_each_pair's_order": {"agree": 3, "disagree": 0}, "mean_difference": 0.0967, "mean_absolute_difference_as_percent_of_the_mean_size": 34.5, "mean_absolute_difference_in_changes_between_members_as_percent_of_their_mean_size": 42.9}, "RPBE against r²SCAN+rVV10": {"on_each_member's_sign": {"agree": 3, "disagree": 0}, "on_each_pair's_order": {"agree": 3, "disagree": 0}, "mean_difference": 0.0367, "mean_absolute_difference_as_percent_of_the_mean_size": 13.1, "mean_absolute_difference_in_changes_between_members_as_percent_of_their_mean_size": 14.3}}}, {"quantity": "the largest rise on the whole way from the reactants to the products, any desorption included, in eV", "methods_and_checks": [{"for": ["B₂H₆(g) → BH₃* + BH₃(g)", "Ge₂H₆(g) → GeH₃* + GeH₃*", "SiHCl₃(g) → SiHCl₂* + Cl*", "SiH₂Cl₂(g) → SiH₂Cl* + Cl*"], "about": "Plane-wave PAW DFT on slabs in the DFT code, with no zero-point terms. A learned potential proposed the structures, r²SCAN+rVV10 converged them, and any other method is a single point on those. This sort of step missed our check against measurements. Against 3 measured activation energies of hydrides' and HCl's sticking on Si(001) and Ge(001), with zero-point terms added and the lowest of our mechanisms for each, r²SCAN+rVV10 was off by 0.33 eV on average (98% of their mean size), and too low in each. On the same structures the error was 0.26 eV (77%) in HSE06-D3(BJ), 0.21 eV (62%) in rev-vdW-DF2, 0.19 eV (57%) in RPBE. An apparent activation energy of sticking is only a rough measure of the saddle's energy from the gas. RPBE has no dispersion term, so can put a state that dispersion binds, as it does a large adsorbed molecule, far too high. The methods' agreement is therefore also counted without it."}, {"for": ["Si₂H₆(g) → SiH₃* + SiH₃*"], "about": "Plane-wave PAW DFT on slabs in the DFT code, with no zero-point terms. A learned potential proposed the structures, r²SCAN+rVV10 converged them, and any other method is a single point on those. This sort of step missed our check against measurements. Against 3 measured activation energies of hydrides' and HCl's sticking on Si(001) and Ge(001), with zero-point terms added and the lowest of our mechanisms for each, r²SCAN+rVV10 was off by 0.33 eV on average (98% of their mean size), and too low in each. On the same structures the error was 0.26 eV (77%) in HSE06-D3(BJ), 0.21 eV (62%) in rev-vdW-DF2, 0.19 eV (57%) in RPBE. An apparent activation energy of sticking is only a rough measure of the saddle's energy from the gas. RPBE has no dispersion term, so can put a state that dispersion binds, as it does a large adsorbed molecule, far too high. The methods' agreement is therefore also counted without it. A value “on a cluster” is a hybrid's on the slab, corrected to the named method on a cluster that is cut from it, and so isn't independent of that hybrid's."}], "members": [{"member": "B₂H₆(g) → BH₃* + BH₃(g)", "note": "No path was found."}, {"member": "Ge₂H₆(g) → GeH₃* + GeH₃*", "note": "No path was found."}, {"member": "SiHCl₃(g) → SiHCl₂* + Cl*", "r²SCAN+rVV10": 0.23, "HSE06-D3(BJ)": 0.21, "rev-vdW-DF2": 0.24, "RPBE": 0.47, "ωB97M-V": 0.24}, {"member": "SiH₂Cl₂(g) → SiH₂Cl* + Cl*", "r²SCAN+rVV10": 0.06, "HSE06-D3(BJ)": 0.02, "rev-vdW-DF2": 0.09, "RPBE": 0.23, "ωB97M-V": 0.12}, {"member": "Si₂H₆(g) → SiH₃* + SiH₃*", "r²SCAN+rVV10": 0.55, "CCSD(T) on a cluster": 0.74, "HSE06-D3(BJ)": 0.61, "rev-vdW-DF2": 0.55, "RPBE": 0.71, "ωB97M-V": 0.77}], "agreement": {"margin": 0.03, "all methods but RPBE and CCSD(T) on a cluster": {"on_each_member's_sign": {"agree": 2, "disagree": 0, "too_close_to_tell": 1}, "on_each_pair's_order": {"agree": 3, "disagree": 0}}, "all methods": {"on_each_member's_sign": {"agree": 2, "disagree": 0, "too_close_to_tell": 1}, "on_each_pair's_order": {"agree": 3, "disagree": 0}}, "HSE06-D3(BJ) against r²SCAN+rVV10": {"on_each_member's_sign": {"agree": 2, "disagree": 0, "too_close_to_tell": 1}, "on_each_pair's_order": {"agree": 3, "disagree": 0}, "mean_difference": 0.0, "mean_absolute_difference_as_percent_of_the_mean_size": 14.3, "mean_absolute_difference_in_changes_between_members_as_percent_of_their_mean_size": 20.4}, "rev-vdW-DF2 against r²SCAN+rVV10": {"on_each_member's_sign": {"agree": 3, "disagree": 0}, "on_each_pair's_order": {"agree": 3, "disagree": 0}, "mean_difference": 0.0133, "mean_absolute_difference_as_percent_of_the_mean_size": 4.8, "mean_absolute_difference_in_changes_between_members_as_percent_of_their_mean_size": 6.1}, "ωB97M-V against r²SCAN+rVV10": {"on_each_member's_sign": {"agree": 3, "disagree": 0}, "on_each_pair's_order": {"agree": 3, "disagree": 0}, "mean_difference": 0.0967, "mean_absolute_difference_as_percent_of_the_mean_size": 34.5, "mean_absolute_difference_in_changes_between_members_as_percent_of_their_mean_size": 42.9}, "RPBE against r²SCAN+rVV10": {"on_each_member's_sign": {"agree": 3, "disagree": 0}, "on_each_pair's_order": {"agree": 3, "disagree": 0}, "mean_difference": 0.19, "mean_absolute_difference_as_percent_of_the_mean_size": 67.9, "mean_absolute_difference_in_changes_between_members_as_percent_of_their_mean_size": 16.3}}}, {"quantity": "the saddle's energy from the gas, in eV", "methods_and_checks": [{"for": ["B₂H₆(g) → BH₃* + BH₃(g)", "Ge₂H₆(g) → GeH₃* + GeH₃*", "SiHCl₃(g) → SiHCl₂* + Cl*", "SiH₂Cl₂(g) → SiH₂Cl* + Cl*"], "about": "Plane-wave PAW DFT on slabs in the DFT code, with no zero-point terms. A learned potential proposed the structures, r²SCAN+rVV10 converged them, and any other method is a single point on those. This sort of step missed our check against measurements. Against 3 measured activation energies of hydrides' and HCl's sticking on Si(001) and Ge(001), with zero-point terms added and the lowest of our mechanisms for each, r²SCAN+rVV10 was off by 0.33 eV on average (98% of their mean size), and too low in each. On the same structures the error was 0.26 eV (77%) in HSE06-D3(BJ), 0.21 eV (62%) in rev-vdW-DF2, 0.19 eV (57%) in RPBE. An apparent activation energy of sticking is only a rough measure of the saddle's energy from the gas. RPBE has no dispersion term, so can put a state that dispersion binds, as it does a large adsorbed molecule, far too high. The methods' agreement is therefore also counted without it."}, {"for": ["Si₂H₆(g) → SiH₃* + SiH₃*"], "about": "Plane-wave PAW DFT on slabs in the DFT code, with no zero-point terms. A learned potential proposed the structures, r²SCAN+rVV10 converged them, and any other method is a single point on those. This sort of step missed our check against measurements. Against 3 measured activation energies of hydrides' and HCl's sticking on Si(001) and Ge(001), with zero-point terms added and the lowest of our mechanisms for each, r²SCAN+rVV10 was off by 0.33 eV on average (98% of their mean size), and too low in each. On the same structures the error was 0.26 eV (77%) in HSE06-D3(BJ), 0.21 eV (62%) in rev-vdW-DF2, 0.19 eV (57%) in RPBE. An apparent activation energy of sticking is only a rough measure of the saddle's energy from the gas. RPBE has no dispersion term, so can put a state that dispersion binds, as it does a large adsorbed molecule, far too high. The methods' agreement is therefore also counted without it. A value “on a cluster” is a hybrid's on the slab, corrected to the named method on a cluster that is cut from it, and so isn't independent of that hybrid's."}], "members": [{"member": "B₂H₆(g) → BH₃* + BH₃(g)", "note": "No path was found."}, {"member": "Ge₂H₆(g) → GeH₃* + GeH₃*", "note": "No path was found."}, {"member": "SiHCl₃(g) → SiHCl₂* + Cl*", "r²SCAN+rVV10": -0.15, "HSE06-D3(BJ)": -0.35, "rev-vdW-DF2": -0.14, "RPBE": 0.47, "ωB97M-V": -0.25}, {"member": "SiH₂Cl₂(g) → SiH₂Cl* + Cl*", "r²SCAN+rVV10": -0.32, "HSE06-D3(BJ)": -0.5, "rev-vdW-DF2": -0.28, "RPBE": 0.23, "ωB97M-V": -0.41}, {"member": "Si₂H₆(g) → SiH₃* + SiH₃*", "r²SCAN+rVV10": 0.09, "CCSD(T) on a cluster": 0.28, "HSE06-D3(BJ)": -0.03, "rev-vdW-DF2": 0.14, "RPBE": 0.71, "ωB97M-V": 0.19}], "agreement": {"margin": 0.03, "all methods but RPBE and CCSD(T) on a cluster": {"on_each_member's_sign": {"agree": 2, "disagree": 0, "too_close_to_tell": 1}, "on_each_pair's_order": {"agree": 3, "disagree": 0}}, "all methods": {"on_each_member's_sign": {"agree": 0, "disagree": 2, "too_close_to_tell": 1}, "on_each_pair's_order": {"agree": 3, "disagree": 0}}, "HSE06-D3(BJ) against r²SCAN+rVV10": {"on_each_member's_sign": {"agree": 2, "disagree": 0, "too_close_to_tell": 1}, "on_each_pair's_order": {"agree": 3, "disagree": 0}, "mean_difference": -0.167, "mean_absolute_difference_as_percent_of_the_mean_size": 89.3, "mean_absolute_difference_in_changes_between_members_as_percent_of_their_mean_size": 19.5}, "rev-vdW-DF2 against r²SCAN+rVV10": {"on_each_member's_sign": {"agree": 3, "disagree": 0}, "on_each_pair's_order": {"agree": 3, "disagree": 0}, "mean_difference": 0.0333, "mean_absolute_difference_as_percent_of_the_mean_size": 17.9, "mean_absolute_difference_in_changes_between_members_as_percent_of_their_mean_size": 9.8}, "ωB97M-V against r²SCAN+rVV10": {"on_each_member's_sign": {"agree": 3, "disagree": 0}, "on_each_pair's_order": {"agree": 3, "disagree": 0}, "mean_difference": -0.03, "mean_absolute_difference_as_percent_of_the_mean_size": 51.8, "mean_absolute_difference_in_changes_between_members_as_percent_of_their_mean_size": 48.8}, "RPBE against r²SCAN+rVV10": {"on_each_member's_sign": {"agree": 1, "disagree": 2}, "on_each_pair's_order": {"agree": 3, "disagree": 0}, "mean_difference": 0.597, "mean_absolute_difference_as_percent_of_the_mean_size": 319.6, "mean_absolute_difference_in_changes_between_members_as_percent_of_their_mean_size": 17.1}}}, {"quantity": "the adsorption energy, in eV", "methods_and_checks": [{"for": ["B₂H₆(g) → BH₃* + BH₃(g)", "Ge₂H₆(g) → GeH₃* + GeH₃*", "SiHCl₃(g) → SiHCl₂* + Cl*", "SiH₂Cl₂(g) → SiH₂Cl* + Cl*"], "about": "Plane-wave PAW DFT on slabs in the DFT code, with no zero-point terms. A learned potential proposed the structures, r²SCAN+rVV10 converged them, and any other method is a single point on those. This sort of step missed our check against measurements. Against 3 measured activation energies of hydrides' and HCl's sticking on Si(001) and Ge(001), with zero-point terms added and the lowest of our mechanisms for each, r²SCAN+rVV10 was off by 0.33 eV on average (98% of their mean size), and too low in each. On the same structures the error was 0.26 eV (77%) in HSE06-D3(BJ), 0.21 eV (62%) in rev-vdW-DF2, 0.19 eV (57%) in RPBE. An apparent activation energy of sticking is only a rough measure of the saddle's energy from the gas. RPBE has no dispersion term, so can put a state that dispersion binds, as it does a large adsorbed molecule, far too high. The methods' agreement is therefore also counted without it."}, {"for": ["Si₂H₆(g) → SiH₃* + SiH₃*"], "about": "Plane-wave PAW DFT on slabs in the DFT code, with no zero-point terms. A learned potential proposed the structures, r²SCAN+rVV10 converged them, and any other method is a single point on those. This sort of step missed our check against measurements. Against 3 measured activation energies of hydrides' and HCl's sticking on Si(001) and Ge(001), with zero-point terms added and the lowest of our mechanisms for each, r²SCAN+rVV10 was off by 0.33 eV on average (98% of their mean size), and too low in each. On the same structures the error was 0.26 eV (77%) in HSE06-D3(BJ), 0.21 eV (62%) in rev-vdW-DF2, 0.19 eV (57%) in RPBE. An apparent activation energy of sticking is only a rough measure of the saddle's energy from the gas. RPBE has no dispersion term, so can put a state that dispersion binds, as it does a large adsorbed molecule, far too high. The methods' agreement is therefore also counted without it. A value “on a cluster” is a hybrid's on the slab, corrected to the named method on a cluster that is cut from it, and so isn't independent of that hybrid's."}], "members": [{"member": "B₂H₆(g) → BH₃* + BH₃(g)", "r²SCAN+rVV10": -0.27, "HSE06-D3(BJ)": -0.37, "rev-vdW-DF2": -0.29, "RPBE": 0.24, "ωB97M-V": -0.36}, {"member": "Ge₂H₆(g) → GeH₃* + GeH₃*", "r²SCAN+rVV10": -0.53, "HSE06-D3(BJ)": -0.72, "rev-vdW-DF2": -0.51, "RPBE": 0.23, "ωB97M-V": -0.64}, {"member": "SiHCl₃(g) → SiHCl₂* + Cl*", "r²SCAN+rVV10": -0.38, "HSE06-D3(BJ)": -0.56, "rev-vdW-DF2": -0.38, "RPBE": 0.3, "ωB97M-V": -0.48}, {"member": "SiH₂Cl₂(g) → SiH₂Cl* + Cl*", "r²SCAN+rVV10": -0.38, "HSE06-D3(BJ)": -0.52, "rev-vdW-DF2": -0.38, "RPBE": 0.13, "ωB97M-V": -0.53}, {"member": "Si₂H₆(g) → SiH₃* + SiH₃*", "r²SCAN+rVV10": -0.45, "CCSD(T) on a cluster": -0.46, "HSE06-D3(BJ)": -0.64, "rev-vdW-DF2": -0.41, "RPBE": 0.16, "ωB97M-V": -0.58}], "agreement": {"margin": 0.03, "all methods but RPBE and CCSD(T) on a cluster": {"on_each_member's_sign": {"agree": 5, "disagree": 0}, "on_each_pair's_order": {"agree": 7, "disagree": 1, "too_close_to_tell": 2}}, "all methods": {"on_each_member's_sign": {"agree": 0, "disagree": 5}, "on_each_pair's_order": {"agree": 3, "disagree": 4, "too_close_to_tell": 3}}, "HSE06-D3(BJ) against r²SCAN+rVV10": {"on_each_member's_sign": {"agree": 5, "disagree": 0}, "on_each_pair's_order": {"agree": 9, "disagree": 0, "too_close_to_tell": 1}, "mean_difference": -0.16, "mean_absolute_difference_as_percent_of_the_mean_size": 39.8, "mean_absolute_difference_in_changes_between_members_as_percent_of_their_mean_size": 39.0}, "rev-vdW-DF2 against r²SCAN+rVV10": {"on_each_member's_sign": {"agree": 5, "disagree": 0}, "on_each_pair's_order": {"agree": 7, "disagree": 0, "too_close_to_tell": 3}, "mean_difference": 0.008, "mean_absolute_difference_as_percent_of_the_mean_size": 4.0, "mean_absolute_difference_in_changes_between_members_as_percent_of_their_mean_size": 23.7}, "ωB97M-V against r²SCAN+rVV10": {"on_each_member's_sign": {"agree": 5, "disagree": 0}, "on_each_pair's_order": {"agree": 9, "disagree": 0, "too_close_to_tell": 1}, "mean_difference": -0.116, "mean_absolute_difference_as_percent_of_the_mean_size": 28.9, "mean_absolute_difference_in_changes_between_members_as_percent_of_their_mean_size": 25.4}, "RPBE against r²SCAN+rVV10": {"on_each_member's_sign": {"agree": 0, "disagree": 5}, "on_each_pair's_order": {"agree": 4, "disagree": 3, "too_close_to_tell": 3}, "mean_difference": 0.614, "mean_absolute_difference_as_percent_of_the_mean_size": 152.7, "mean_absolute_difference_in_changes_between_members_as_percent_of_their_mean_size": 113.6}}}, {"quantity": "the reaction energy, in eV", "methods_and_checks": [{"for": ["B₂H₆(g) → BH₃* + BH₃(g)", "Ge₂H₆(g) → GeH₃* + GeH₃*", "SiHCl₃(g) → SiHCl₂* + Cl*", "SiH₂Cl₂(g) → SiH₂Cl* + Cl*"], "about": "Plane-wave PAW DFT on slabs in the DFT code, with no zero-point terms. A learned potential proposed the structures, r²SCAN+rVV10 converged them, and any other method is a single point on those. This sort of step missed our check against measurements. Against 3 measured activation energies of hydrides' and HCl's sticking on Si(001) and Ge(001), with zero-point terms added and the lowest of our mechanisms for each, r²SCAN+rVV10 was off by 0.33 eV on average (98% of their mean size), and too low in each. On the same structures the error was 0.26 eV (77%) in HSE06-D3(BJ), 0.21 eV (62%) in rev-vdW-DF2, 0.19 eV (57%) in RPBE. An apparent activation energy of sticking is only a rough measure of the saddle's energy from the gas. RPBE has no dispersion term, so can put a state that dispersion binds, as it does a large adsorbed molecule, far too high. The methods' agreement is therefore also counted without it."}, {"for": ["Si₂H₆(g) → SiH₃* + SiH₃*"], "about": "Plane-wave PAW DFT on slabs in the DFT code, with no zero-point terms. A learned potential proposed the structures, r²SCAN+rVV10 converged them, and any other method is a single point on those. This sort of step missed our check against measurements. Against 3 measured activation energies of hydrides' and HCl's sticking on Si(001) and Ge(001), with zero-point terms added and the lowest of our mechanisms for each, r²SCAN+rVV10 was off by 0.33 eV on average (98% of their mean size), and too low in each. On the same structures the error was 0.26 eV (77%) in HSE06-D3(BJ), 0.21 eV (62%) in rev-vdW-DF2, 0.19 eV (57%) in RPBE. An apparent activation energy of sticking is only a rough measure of the saddle's energy from the gas. RPBE has no dispersion term, so can put a state that dispersion binds, as it does a large adsorbed molecule, far too high. The methods' agreement is therefore also counted without it. A value “on a cluster” is a hybrid's on the slab, corrected to the named method on a cluster that is cut from it, and so isn't independent of that hybrid's."}], "members": [{"member": "B₂H₆(g) → BH₃* + BH₃(g)", "r²SCAN+rVV10": -0.12, "HSE06-D3(BJ)": -0.06, "rev-vdW-DF2": 0.02, "RPBE": 0.22, "ωB97M-V": -0.24}, {"member": "Ge₂H₆(g) → GeH₃* + GeH₃*", "r²SCAN+rVV10": -2.65, "HSE06-D3(BJ)": -2.86, "rev-vdW-DF2": -2.43, "RPBE": -1.81, "ωB97M-V": -2.78}, {"member": "SiHCl₃(g) → SiHCl₂* + Cl*", "r²SCAN+rVV10": -2.45, "HSE06-D3(BJ)": -2.67, "rev-vdW-DF2": -2.27, "RPBE": -1.54, "ωB97M-V": -2.6}, {"member": "SiH₂Cl₂(g) → SiH₂Cl* + Cl*", "r²SCAN+rVV10": -2.38, "HSE06-D3(BJ)": -2.56, "rev-vdW-DF2": -2.19, "RPBE": -1.62, "ωB97M-V": -2.5}, {"member": "Si₂H₆(g) → SiH₃* + SiH₃*", "r²SCAN+rVV10": -2.65, "CCSD(T) on a cluster": -2.75, "HSE06-D3(BJ)": -2.85, "rev-vdW-DF2": -2.45, "RPBE": -1.85, "ωB97M-V": -2.78}], "agreement": {"margin": 0.03, "all methods but RPBE and CCSD(T) on a cluster": {"on_each_member's_sign": {"agree": 4, "disagree": 0, "too_close_to_tell": 1}, "on_each_pair's_order": {"agree": 9, "disagree": 0, "too_close_to_tell": 1}}, "all methods": {"on_each_member's_sign": {"agree": 4, "disagree": 1}, "on_each_pair's_order": {"agree": 8, "disagree": 1, "too_close_to_tell": 1}}, "HSE06-D3(BJ) against r²SCAN+rVV10": {"on_each_member's_sign": {"agree": 5, "disagree": 0}, "on_each_pair's_order": {"agree": 9, "disagree": 0, "too_close_to_tell": 1}, "mean_difference": -0.15, "mean_absolute_difference_as_percent_of_the_mean_size": 8.5, "mean_absolute_difference_in_changes_between_members_as_percent_of_their_mean_size": 11.1}, "rev-vdW-DF2 against r²SCAN+rVV10": {"on_each_member's_sign": {"agree": 4, "disagree": 0, "too_close_to_tell": 1}, "on_each_pair's_order": {"agree": 9, "disagree": 0, "too_close_to_tell": 1}, "mean_difference": 0.186, "mean_absolute_difference_as_percent_of_the_mean_size": 9.1, "mean_absolute_difference_in_changes_between_members_as_percent_of_their_mean_size": 3.4}, "ωB97M-V against r²SCAN+rVV10": {"on_each_member's_sign": {"agree": 5, "disagree": 0}, "on_each_pair's_order": {"agree": 9, "disagree": 0, "too_close_to_tell": 1}, "mean_difference": -0.13, "mean_absolute_difference_as_percent_of_the_mean_size": 6.3, "mean_absolute_difference_in_changes_between_members_as_percent_of_their_mean_size": 1.3}, "RPBE against r²SCAN+rVV10": {"on_each_member's_sign": {"agree": 4, "disagree": 1}, "on_each_pair's_order": {"agree": 8, "disagree": 1, "too_close_to_tell": 1}, "mean_difference": 0.73, "mean_absolute_difference_as_percent_of_the_mean_size": 35.6, "mean_absolute_difference_in_changes_between_members_as_percent_of_their_mean_size": 22.9}}}]}